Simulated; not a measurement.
{"formula": "CsCoF3", "space_group": "C2/m", "property": "effective masses", "method": {"name": "r²SCAN+U without spin–orbit coupling or phonons, as the bare bands' conductivity masses, averaged over each edge's carriers at 300 K", "program": "The DFT code and BoltzTraP2 26.3.1"}, "notes": ["A carrier's mass is the harmonic mean over directions.", "The distance to the next band is the least at one k-point, among the states within 0.1 eV of the edge.", "The moments are held in their order, which a real crystal may have lost at 300 K. Another order, even of nearly the same energy, can halve or double a heavy mass.", "Values are capped at 50 mₑ. A heavier mass is only rough, and the interpolation's noise can make it far too light.", "These masses can depend strongly on the U, and with the same U two codes differed by a quarter in one of our tests. Real carriers in such a crystal may hop as small polarons, which are left out.", "The remaining notes are on the crystal's structure and ground state.", "In our tests on five chlorides and bromides, the gap in r²SCAN with a U was up to 1.5 eV too narrow. We have tested no fluoride, whose gap may be several eV too narrow.", "r²SCAN+U can choose the wrong magnetic order, or give one to a crystal that really has none.", "With a U, an order of the d orbitals can distort a crystal far more than it really does."], "caution": "Some of these results are doubtful; see the notes after them.", "values": {"electron_mass_mₑ": "over 50", "electron_masses_by_direction_mₑ": {"along a": "over 50", "along b": "over 50", "normal to the ab plane": "over 50"}, "electron_density_of_states_mass_mₑ": 28, "effective_density_of_conduction_states_at_300_K_per_cm3": 3.8e+21, "distance_to_the_next_conduction_band_of_its_spin_eV": 0.01, "hole_mass_mₑ": "over 50", "hole_masses_by_direction_mₑ": {"along b": "over 50", "along a": "over 50", "normal to the ab plane": "over 50"}, "hole_density_of_states_mass_mₑ": 22, "effective_density_of_valence_states_at_300_K_per_cm3": 2.5e+21, "distance_to_the_next_valence_band_of_its_spin_eV": 0.05}, "structure": {"cell": {"a": 10.745, "b": 6.199, "c": 8.303, "beta": 115.33}, "sites": [["Cs", "2a", 0, 0, 0], ["Cs", "4i", 0.2129, 0, 0.64], ["Co", "2d", 0, 0.5, 0.5], ["Co", "4i", 0.3774, 0, 0.1335], ["F", "2b", 0, 0.5, 0], ["F", "4e", 0.25, 0.25, 0], ["F", "4i", 0.2964, 0, 0.3203], ["F", "8j", 0.0114, 0.2841, 0.3215]], "relaxed_in": "r²SCAN+U (U = 2.3 eV on Co)", "starting_structure": "a measured one from the Crystallography Open Database"}, "ground_state": {"method": "r²SCAN+U", "program": "dft", "energy_above_hull_meV_per_atom": 0, "magnetic_order": "antiferromagnetic"}, "notes_on_the_results": {"notes": ["Electrons: 230 mₑ along a, 350 along b and 1900 normal to the ab plane, with a harmonic mean of 390. Their density-of-states mass, with all bands and valleys, is 28.4 mₑ. At the edge's own wavevector, the next band of its spin lies 0.01 eV higher. Among the states within 0.1 eV of the edge, that vertical distance is no smaller.", "Holes: 100 mₑ along b, 1200 along a and 42000 normal to the ab plane, with a harmonic mean of 280. Their density-of-states mass, with all bands and valleys, is 21.6 mₑ. At the edge's own wavevector, the next band of its spin lies 0.10 eV lower. Among the states within 0.1 eV of the edge, that vertical distance falls to about 0.05 eV.", "HSE06 puts a band edge in another valley, so the masses may differ from these.", "The magnetic cell is twice as large as the crystal's primitive cell. That folds the bands, so the next band can be the same one, brought from another wavevector.", "The remaining notes are on the crystal's structure and ground state.", "The crystal's structure is within 0.1 Å of space group R-3m.", "The crystal's relaxation began in space group R-3m with 15 atoms in the primitive cell, and didn't keep that symmetry."], "on_the_method": {"known_error": "We have no test on magnets or on bands as narrow as its electrons' and holes', whose masses depend strongly on the functional and the U, and whose real carriers often hop as small polarons."}}, "run_times": {"this_property": ["r²SCAN+U single point with band energies, 4 runs (30 atoms, 72 k-points, spin-polarised): from 37 s (bands at 40 k-points) to 2.5 min (bands at 320 k-points) on 16 vCPUs (AMD EPYC), summing to 6.3 min.", "BoltzTraP2, band interpolation and Boltzmann transport (30 atoms, 18 bands, 40 irreducible k-points): 6 s on 4 vCPUs (Intel Xeon).", "Together these used 1.7 vCPU-hours."]}}